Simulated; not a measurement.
{"formula": "CaIn2O4", "space_group": "Fd-3m", "property": "refractive index and optical absorption", "method": {"name": "r²SCAN by independent particles, moved to HSE06's gap, without excitons, local fields, phonons or spin–orbit coupling", "program": "dft", "known_error": "In our tests on 54 crystals with direct gaps over 1.2 eV, it missed the refractive index measured below the gap by 3% on average, while Abbe numbers were about a quarter too high, and absorption near the edge was often only half the measured."}, "notes": ["The onsets share the error of HSE06's gap. In our tests on 31 oxides and halides of Zn, Cd, Ga, In, Ge, Sn or Sb, HSE06's gap was nearly always narrower than the measured one, by 0.55 eV on average.", "The remaining notes are on the crystal's structure and ground state.", "The gap in r²SCAN is typically 20 to 30% too narrow, by our tests."], "caution": "The crystal's structure or ground state is in some doubt; see the notes after the results.", "values": {"refractive_index_at_long_wavelengths": 1.88, "electronic_permittivity": 3.54, "refractive_index_at_589_nm": 1.92, "abbe_number": 31, "onset_of_direct_absorption_at_1_per_μm_eV": 4.34, "onset_above_band_gap_eV": 0.77, "onset_of_direct_absorption_at_10_per_μm_eV": 4.75, "direct_absorption_at_589_nm_per_μm": 0, "efficiency_of_an_ideal_solar_cell_0.5_μm_thick_by_direct_absorption_percent": 0.0}, "structure": {"origin_choice": 2, "cell": {"a": 9.28}, "sites": [["Ca", "8a", 0.125, 0.125, 0.125], ["In", "16d", 0.5, 0.5, 0.5], ["O", "32e", 0.264, 0.264, 0.264]], "relaxed_in": "r²SCAN", "starting_structure": "a calculated one from the Materials Project"}, "ground_state": {"method": "r²SCAN", "program": "dft", "energy_above_hull_meV_per_atom": 16, "magnetic_order": "none"}, "notes_on_the_results": {"notes": ["Every transition is moved up by 0.92 eV, which makes the least direct gap 3.56 eV, as in HSE06. That is also its band gap.", "The transition across r²SCAN's least direct gap, at Γ, is forbidden or nearly so: its Kane energy 2|p|²/m is under 0.01 eV. The first transition at that point whose mean Kane energy is 1 eV or more lies 0.80 eV higher.", "Direct absorption that is under 1 per μm, but can still matter in a thick piece, begins at the least direct gap of 3.56 eV.", "Up to 11 eV, the mean ε₂, smoothed, has peaks of 5.2 at 9.1 eV and 5.0 at 10.9 eV.", "The remaining notes are on the crystal's structure and ground state.", "The crystal lies 16 meV per atom above another structure of this formula, one built by analogy with a form of SrIn₂O₄, in space group Pnma."]}, "run_times": {"this_property": ["HSE06 single point with band energies (14 atoms, 4×4×4 k-mesh, bands at 1 k-point): 17 s on 16 vCPUs (AMD EPYC).", "r²SCAN single point with independent-particle optics, 2 runs (14 atoms, 5×5×5 k-mesh): 7 s (1 k-point for the optics, 33 empty bands) and 49 s (53 empty bands) on 4 vCPUs (AMD EPYC).", "Together these used 8.3 vCPU-minutes."]}}